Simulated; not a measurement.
{"formula": "Zn2CoO4", "space_group": "P4_122", "property": "refractive index and optical absorption", "method": {"name": "r²SCAN+U by independent particles, moved to HSE06's gap, without excitons, local fields, phonons or spin–orbit coupling", "program": "dft", "known_error": "We have no test on magnets, and in our tests on 54 other crystals with direct gaps over 1.2 eV, it missed the refractive index measured below the gap by 3% on average."}, "notes": ["The onsets share the error of HSE06's gap. In our tests on 44 magnetic insulators of 3d metals, HSE06 missed the measured gap, mostly an edge of absorption, by 0.7 eV on average, and was usually too wide.", "The remaining notes are on the crystal's structure and ground state.", "In our tests on oxides, the gap in r²SCAN with a U missed measured ones by 0.5 eV on average, and was about as often too wide as too narrow.", "r²SCAN+U can choose the wrong magnetic order, or give one to a crystal that really has none."], "caution": "Some of these results are doubtful; see the notes after them.", "values": {"refractive_index_at_long_wavelengths": 2.53, "electronic_permittivity": 6.4, "refractive_index_at_589_nm": 2.86, "refractive_index_at_589_nm_by_polarisation": {"across c": 2.93, "along c": 2.72}, "birefringence_at_long_wavelengths": 0.142, "birefringence_at_589_nm": 0.214, "abbe_number": null, "onset_of_direct_absorption_at_1_per_μm_eV": 2.49, "onset_above_band_gap_eV": 0.18, "onset_of_direct_absorption_at_10_per_μm_eV": 2.68, "direct_absorption_at_589_nm_per_μm": 0, "efficiency_of_an_ideal_solar_cell_0.5_μm_thick_by_direct_absorption_percent": 13.1}, "structure": {"cell": {"a": 5.862, "c": 8.211}, "sites": [["Zn", "4a", 0, 0.25, 0], ["Zn", "4c", 0.2505, 0.2505, 0.375], ["Co", "4b", 0.5, 0.2574, 0], ["O", "8d", 0.033, 0.2735, 0.7498], ["O", "8d", 0.2718, 0.4824, 0.9813]], "relaxed_in": "r²SCAN+U (U = 2.3 eV on Co)", "starting_structure": "a calculated one from the Alexandria database"}, "ground_state": {"method": "r²SCAN+U", "program": "dft", "energy_above_hull_meV_per_atom": 79, "magnetic_order": "antiferromagnetic"}, "notes_on_the_results": {"notes": ["Every transition is moved up by 1.22 eV, which makes the least direct gap 2.31 eV, as in HSE06. That is also its band gap.", "The transition across r²SCAN+U's least direct gap, at Γ, is forbidden or nearly so: its Kane energy 2|p|²/m is under 0.01 eV. The first transition at that point whose mean Kane energy is 1 eV or more lies 2.74 eV higher.", "Some polarisation reaches 1 per μm at 2.43 eV, and at 2.54 eV all of them do, a spread of 0.11 eV. By axis, it is first reached at 2.43 eV across c and 2.54 eV along c.", "Up to 9 eV, the mean ε₂, smoothed by 0.1 eV, has peaks of 8.4 at 3.2 eV, 6.6 at 3.9 eV and 6.8 at 4.6 eV.", "The mean index rises by 0.5469 from 656 to 486 nm, for an Abbe number of 3.4, which doesn't count, since the crystal absorbs at or near those wavelengths.", "Sunlight (AM1.5G) offers 8.8 mA/cm² above the band gap of 2.31 eV, of which a film 500 nm thick on a mirror, with no reflection at its front, absorbs 7.1. With only the radiative loss of a perfect absorber with that gap, a film's efficiency would be 13.1%. That is as uncertain as the absorption near the edge.", "The shift exceeds the gap that it corrects, so the strength of the absorption near the edge is uncertain. Where that absorption is strong, the index is uncertain too, even at long wavelengths. In a magnet one shift for all transitions is crude, and those within an ion's own shell, which colour many such crystals, are missing."]}, "run_times": {"this_property": ["HSE06 single point with band energies (28 atoms, 32 k-points, bands at 3 k-points, spin-polarised): 3.1 min on 16 vCPUs (AMD EPYC).", "r²SCAN+U single point with independent-particle optics (28 atoms, 150 k-points, 75-point k-mesh for the optics, 219 bands, k·p interpolation between the k-points, spin-polarised): 2.1 min on 16 vCPUs (AMD EPYC).", "r²SCAN+U single point with independent-particle optics (28 atoms, 150 k-points, 1 k-point for the optics, 54 empty bands, spin-polarised): 2.7 min on 16 vCPUs (AMD EPYC).", "Together these used 2.1 vCPU-hours."]}}